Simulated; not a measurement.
{"film": "amorphous InGaZnO₄ of low density (5.53 g/cm³)", "defect": "one H in an oxygen vacancy", "method": "Plane-wave PAW DFT in VASP 6.6.1, with the potentials In_d, Ga_d_GW, Zn, O and H, at 450 eV, in a periodic amorphous cell of about 72 metal atoms, made self-consistent at the one k-point (¼, ¼, ¼). Each run begins with a rough one in PBEsol, which in a charged cell gives a BRMIX warning, as it starts from neutral atoms. Every run is a single point at a structure that r²SCAN relaxed in our DFT code, in a cell that a learned potential had quenched. A defect's structure is a minimum from a search about one site. It needn't be the lowest there, nor its charge the stable one. The cell has one defect for about 100 O, and a uniform background cancels any charge. Its O are matched to the perfect film's by the least movement, which also names any vacant site, and a distance from the defect is from the nearest of that site and its H. r²SCAN and LAK are meta-GGAs, and HSE06 is a screened hybrid. A shift is a core electron's binding energy, as XPS sees it, less its element's mean in the perfect cell. An initial-state shift has no hole, and is that of the depth of r²SCAN's 1s level, for the metals too. A shift with the hole comes from the cost in total energy of taking an electron from one atom's O 1s, In 3d, Ga 2p or Zn 2p shell and out of the cell, while the valence electrons relax, without spin, and the atoms and the other core electrons are held. That cost less the 1s level's depth is set against its mean over eight O, or two atoms of that metal, drawn at random from the perfect cell, and the difference is added to the initial-state shift. A defect's cell is aligned with the perfect one on the levels of the half of the atoms that lie furthest from the defect. The atoms described are any hydroxyl's O, the nearest metal to any H on metal and, where electrons are trapped, the nearby metal or pair of metals whose spheres gain most s electrons in r²SCAN. Beside an H, those must also match the metals that hold the electrons in our DFT code. If that leaves no O or no metal, the most changed one is added, which is that within 4 Å whose 1s level the defect moves most, up or down. In, Ga and Zn count as bonded to O within 2.65, 2.35 and 2.5 Å, and to H within 2.45, 2.2 and 2.25, and H to O within 1.3.", "film's_making": "The film is modelled by 8 cubic, periodic and stoichiometric cells of 168 atoms, with no surface and no hydrogen of their own. A learned potential cooled each from a melt, at 10 K/ps from 1,900 to 700 K, in a swollen box that it then released, which left it less dense, with wider voids. r²SCAN relaxed the cells to zero pressure, though a cube keeps a shear stress of about 1 GPa, and aged them: it put a vacancy (neutral, and +2) or a proton at each O, or a hydride beside each metal atom, relaxed, undid that and relaxed again, and kept any form that was over 0.04 eV lower with no O–O or metal–metal bond. A wider search can still find lower ones. A sputtered or ALD film isn't made so, and its structure may differ.", "known_errors": "An initial-state shift can have the wrong sign beside a defect: in our first 450 or so defects, r²SCAN's hole added 0.4 to 1.0 eV at a hydroxyl, and took 0.3 to 1.0 eV from a metal with trapped electrons, 0.2 ± 0.1 from a hydride's metal and 0.1 ± 0.2 from an O beside a vacancy. Beside a charged defect that was alone, with no free carriers, the shifts would be roughly 0.2 eV higher for each positive charge and lower for each negative one, which can be 100% of them, and that isn't added. The few drawn atoms leave the zero of the shifts with a hole unsure by about 0.04 eV, or 8% of a shift of 0.5 eV. In five defects' cells, a cutoff of 600 eV or four k-points moved r²SCAN's shifts by at most 0.01 eV, or 2% of their mean size. Between gases, such shifts were within about 5% of those of PySCF with all electrons, though each metal had only two or three gases. No larger cell was tried, and no second code has repeated a film.", "lab_check": "Against hydroxyls' measured O 1s shifts in eight crystalline hydroxides and oxyhydroxides, r²SCAN's were 14% (0.16 eV) off on average, mostly too small, which passes our bar of 25%. LAK's and HSE06's were 12% off. In amorphous InGaZnO₄, ZnGa₂O₄ and ZnAl₂O₄, seven separations of O 1s from a metal's line, less the same in that metal's own oxide, were 92% (0.23 eV) off in r²SCAN, which misses that bar, though the sources themselves scatter by 0.1 to 0.3 eV. The shifts of metal–metal bonds in GaSe and InSe had the right sign and were 33% too small, but are too few for a test. No shift at a vacancy or a hydride was checked.", "series": "XPS shifts: single H atoms in oxygen vacancies in amorphous InGaZnO₄ of low density (5.53 g/cm³)", "cell": {"name": "cell 6, site 156", "atoms_with_no_defect": "In24 Ga24 Zn24 O96", "side_Å": 13.27, "film's_density_g/cm³": 5.53}, "charge": "−1", "hydrogen_is": "H on metal", "metals_about_the_vacant_site_in_the_perfect_film": "In3Zn", "atoms_within_4_Å_of_the_defect_or_described_below,_by_their_numbers_in_this_cell,_xyz_in_Å": "the vacant site: 0.36 -0.18 -1.03; H 167: 0.00 0.00 0.00; In 23: 1.18 0.88 -2.12; In 19: 0.74 1.17 1.37; In 22: -0.26 -1.81 0.73; Zn 61: 1.50 -1.65 -1.81; In 5: -2.02 0.76 -0.27; O 131: -0.80 1.65 -1.64; O 117: 0.52 -0.69 2.31; O 107: -2.23 -1.21 0.32; O 133: -0.16 -2.72 -1.25; O 101: 2.01 1.76 -0.24; O 142: -1.17 2.17 1.06; O 94: 1.93 -2.37 0.10; Ga 47: -1.63 -2.89 -2.34; Zn 58: -1.16 2.18 -3.39; O 113: 3.50 0.86 -2.68; O 85: 0.76 2.16 -3.95; Zn 56: 3.91 1.07 -0.74; O 162: -2.62 -1.47 -2.99; O 73: 2.24 -2.38 -3.55; Ga 26: -0.96 3.83 0.31; O 158: 1.27 2.24 3.01", "about_this_form": ["A wider search in r²SCAN has since found a lower form at this site and charge.", "In r²SCAN this form's highest filled level lies over the conduction edge or within 0.3 eV of it, so in a larger cell the band may take its electrons.", "Its H is bonded as at charge +1, and metals nearby trap the two further electrons. Except in Ga-rich films with no In, such forms nearly always lie over their site's form at +1 in HSE06, even with the Fermi level at the conduction edge."], "atoms": [{"line": "O 1s of atom 113", "is": "the most changed O within 4 Å", "neighbours_(and_how_many_O_each_metal_has)": "Zn at 1.98 Å (4 O), Zn at 1.99 Å (4 O), In at 2.08 Å (5 O), In at 2.38 Å (4 O)", "from_the_defect_Å": 3.69, "in_the_perfect_film": "Zn at 2.02 Å (5 O), Zn at 2.06 Å (4 O), In at 2.17 Å (5 O), In at 2.22 Å (6 O)", "moved_from_there_Å": 0.38, "initial-state_shift_in_r²SCAN_eV": -0.18, "of_which_the_change_from_the_perfect_film_eV": -0.55, "shift_with_the_hole_eV": {"r²SCAN": -0.59, "LAK": -0.62, "HSE06": -0.63}}, {"line": "In 3d of atom 19", "is": "the nearest metal to an H on metal", "neighbours": "O at 2.03, 2.10, 2.13 and 2.18 Å; H at 1.94 Å; nearest metal In at 3.21 Å", "from_the_defect_Å": 1.94, "in_the_perfect_film": "O at 2.03, 2.03, 2.08 and 2.10 Å; nearest metal Ga at 3.28 Å", "moved_from_there_Å": 0.11, "initial-state_shift_in_r²SCAN_eV": -0.09, "of_which_the_change_from_the_perfect_film_eV": -0.07, "shift_with_the_hole_eV": {"r²SCAN": -0.2, "LAK": -0.22, "HSE06": -0.2}}, {"line": "In 3d of atom 23", "is": "a metal with a share of the trapped electrons", "neighbours": "O at 2.18, 2.23, 2.28 and 2.38 Å; nearest metal Zn at 2.57 Å", "from_the_defect_Å": 1.72, "in_the_perfect_film": "O at 2.15, 2.15, 2.15, 2.19, 2.22 and 2.45 Å; nearest metal Zn at 2.92 Å", "moved_from_there_Å": 0.67, "s_electrons_gained_in_r²SCAN": 0.18, "initial-state_shift_in_r²SCAN_eV": -0.1, "of_which_the_change_from_the_perfect_film_eV": -0.23, "shift_with_the_hole_eV": {"r²SCAN": -0.63, "LAK": -0.61, "HSE06": -0.72}}, {"line": "Zn 2p of atom 61", "is": "a metal with a share of the trapped electrons", "neighbours": "O at 2.03, 2.05 and 2.09 Å; nearest metal In at 2.57 Å", "from_the_defect_Å": 2.01, "in_the_perfect_film": "O at 1.94, 1.98, 2.05 and 2.07 Å; nearest metal Zn at 2.83 Å", "moved_from_there_Å": 0.1, "s_electrons_gained_in_r²SCAN": 0.08, "initial-state_shift_in_r²SCAN_eV": 0.73, "of_which_the_change_from_the_perfect_film_eV": 0.19, "shift_with_the_hole_eV": {"r²SCAN": 0.09, "LAK": 0.07, "HSE06": 0.03}}], "other_atoms_within_4_Å": {"columns": "the atom (and its neighbours), its distance from the defect in Å, its initial-state shift in r²SCAN, and the change in that from the perfect film, in eV", "rows": ["In 22 (5 O and 1 H, was 6 O) 1.97 -0.29 0.08", "In 5 (4 O and 1 H, was 5 O) 2.18 -0.13 -0.20", "O 131 (In2Zn) 2.25 -0.71 -0.49", "O 117 (In2Zn) 2.47 -0.64 -0.46", "O 107 (In2Zn) 2.56 -0.54 -0.07", "O 133 (InGaZn2) 2.61 0.09 0.16", "O 101 (In3Zn) 2.66 -0.05 -0.29", "O 142 (In2Ga) 2.69 -0.06 -0.03", "O 94 (InGaZn2) 2.92 0.04 0.03", "Ga 47 (4 O) 3.61 0.23 -0.02", "Zn 58 (4 O) 3.67 -0.38 -0.32", "O 85 (In3Zn) 3.76 -0.01 -0.25", "Zn 56 (4 O) 3.77 -0.07 -0.29", "O 162 (InGa2) 3.80 0.69 -0.06", "O 73 (InGaZn2) 3.83 0.36 -0.21", "Ga 26 (4 O) 3.96 -0.04 -0.01", "O 158 (In2Zn) 3.96 -0.17 -0.03"]}, "initial-state_shifts_in_r²SCAN_of_the_cell's_95_O": {"mean_change_from_the_perfect_film_of_the_12_within_4_Å_eV": -0.19, "greatest_eV": {"here": 0.82, "at_the_same_sites_in_the_perfect_film": 0.86}, "number_over_+0.8_eV": {"here": 1, "at_the_same_sites_in_the_perfect_film": 1}}, "rough_addition_to_the_shifts_beside_the_defect_if_it_were_alone,_with_no_background_or_free_carriers,_as_a_point_charge_in_the_film's_calculated_static_permittivity_eV": -0.23, "mean_seconds_for_one_hole_on_16_vCPUs,_with_the_last_two_starting_from_r²SCAN's_orbitals": {"the start in PBEsol": 292, "r²SCAN": 486, "LAK": 586, "HSE06": 2956}, "run_times": ["r²SCAN ground state, with core levels and field gradients, in VASP, 2 runs (168 atoms): 847 to 1,148 s each on 16 vCPUs (AMD EPYC, Intel Xeon).", "single points with a core hole in r²SCAN, then LAK, then HSE06, in VASP, 4 runs (168 atoms): 3,974 to 4,638 s each on 16 vCPUs (AMD EPYC, Intel Xeon).", "LAK ground state, with core levels and field gradients, in VASP (168 atoms): 706 s on 16 vCPUs (Intel Xeon).", "HSE06 ground state, with core levels and field gradients, in VASP (168 atoms): 3,010 s on 16 vCPUs (Intel Xeon)."]}